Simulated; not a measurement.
{"formula": "Mg2Rh3Te", "space_group": "P-3m1", "property": "surface energy and work function", "of": {"face": "(1 0 -1 0)", "termination": "MgRh, with RhTe at 1.29 Å beneath it as cut"}, "method": {"name": "r²SCAN on a slab", "program": "dft", "known_error": "In our r²SCAN tests, work functions were 0.2 eV too low on average and up to 0.7 (37 faces of 16 crystals), and five elements' mean surface energies within 21% of measurement; compounds' are untested."}, "notes": ["The surface stress is rough: in our test on one face of a metal, it went from 0.8 to 1.9 N/m with the mesh and the thickness.", "The moments are sizes, for each element's outermost atoms, however deep those lie. Each is within a sphere whose radius is about 0.4 of its atom's shortest bond, so a change in that bond at the face changes the value by that alone.", "The cut breaks 24.8 Mg–Rh (2.70 to 2.79 Å), 16.6 Rh–Rh (3.07 to 3.18 Å), 8.3 Mg–Mg (3.03 Å), 8.3 Mg–Te (3.21 Å) and 8.3 Rh–Te (2.71 Å) bonds per nm², for the two new faces together.", "The slab is bare and stoichiometric. A learned potential (PET-OMat) chose its cut and starting positions, from which r²SCAN relaxed it. A reconstruction may have been missed, and no other thickness was tried.", "The values leave out spin–orbit coupling.", "The remaining notes are on the crystal's structure and ground state.", "The magnetic orders were compared without spin–orbit coupling, which is strong on Rh, and can change which is lowest."], "caution": "Some of these results are doubtful; see the notes after them.", "values": {"surface_energy_J_per_m2": 1.07, "work_function_eV": 3.82, "tensile_surface_stress_averaged_over_directions_N_per_m": 1.5, "outer_atoms_move_out_from_slab_middle_A": {"Mg": -0.01, "Rh": -0.36}, "moment_within_spheres_of_topmost_atoms_μB": {"Rh": 0.0}, "their_moment_within_spheres_in_the_crystal_μB": {"Rh": 0.33}}, "structure": {"cell": {"a": 4.464, "c": 5.409}, "sites": [["Mg", "2d", "1/3", "2/3", 0.1478], ["Rh", "1a", 0, 0, 0], ["Rh", "2d", "1/3", "2/3", 0.6549], ["Te", "1b", 0, 0, 0.5]], "relaxed_in": "r²SCAN", "starting_structure": "a calculated one from the Open Quantum Materials Database", "slab": {"atoms": 18, "thickness_A": 11.6, "surface_cell": {"a": 4.46, "b": 5.41, "gamma": 90.0}}}, "ground_state": {"method": "r²SCAN", "program": "dft", "energy_above_hull_meV_per_atom": 81, "magnetic_order": "ferromagnetic"}, "notes_on_the_results": {"notes": ["The slab loses the crystal's weak moments, of up to 0.33 μB, so its energy is counted from the crystal without them. A run can lose moments even where they would lower its energy, so a slab with moments may be lower.", "Another cut of this face gives 1.07 J/m².", "The remaining notes are on the crystal's structure and ground state.", "DFT often gives a metal weak moments that the real one lacks, so this one's may not be real."]}, "run_times": {"this_property": ["The learned potential PET-OMat, first guess at the structure, which DFT may not use (6 atoms): 8 s on 4 vCPUs (AMD EPYC).", "The learned potential PET-OMat, screening and relaxations of candidate slabs, 3 runs (at most 96 atoms): from 27 s (1 face) to 2.5 min (14 faces) on 16 vCPUs, summing to 3.4 min.", "r²SCAN relaxation in a fixed cell, 10 runs (spin-polarised, cell with vacuum): from 15 s (12 atoms, 81 k-points, 4 steps) to 3.6 min (36 atoms, 35 k-points, 6 steps) on 16 vCPUs (AMD EPYC), summing to 12 min.", "r²SCAN single point, 11 runs: from 10 s (6 atoms, 2,028 k-points, spin-polarised) to 2.1 min (12 atoms, 1,190 k-points, spin-polarised) on 16 vCPUs, summing to 9.3 min.", "r²SCAN single point, 3 runs (6 atoms): from 16 s (2,028 k-points) to 1.8 min (2,210 k-points) on 4 vCPUs, summing to 3.6 min.", "Together these used 6.9 vCPU-hours.", "These runs were for 5 cuts of its faces together."]}}